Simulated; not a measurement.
{"formula": "Sr2LaIrO6", "space_group": "C2/m", "property": "orbital make-up of the electronic states", "method": {"name": "r²SCAN, with Löwdin's projections of the states", "program": "our DFT code", "known_error": "In our tests on 61 crystals, our DFT code and VASP agreed within 0.05 eV on a centre and 1 point on a share nine times in ten, but another choice of orbitals often changes a share by 10 to 60% of itself, and typically moves a centre by 0.1 eV, or by 0.3 for an early metal's d and 0.7 for a metal's p."}, "notes": ["Our DFT code projects the states on free atoms' orbitals, made orthogonal by Löwdin's method, and our own script averages over energy, so counts and shares are approximate.", "A shell's centre is the mean energy of the middle 80% of its filled states, over all its element's atoms, and its marks are the means around their 10% and 90% points. Its count includes its share of the bonds, so a formally empty shell has one too.", "What a shell has below the lowest energy that is counted, as in the 2s bands of N, O and F, is left out, so its count can be short.", "Energies are from the valence-band top, and states are counted down to −12 eV. A shell may have gaps between its marks, so its centre is a mean and needn't be a level. Weight in a distant band can pull a mark far out, and the centre too.", "The shares of the highest filled and the lowest empty state are means over any states that are degenerate with them. Those within 0.3 eV can differ, since a flatter band nearby can outweigh that state.", "The rest of the states lies in shells that aren't named, such as most elements' outer s, or in no orbital, as between the atoms. Most metals' empty p shells aren't projected on, so their neighbours' counts and shares take in part of that weight.", "The empty d shell of Sr is projected on for the shares, and not for the counts.", "The d shells of Sr and La are wide enough to take in part of the neighbours' states, so their weight in the filled states can be too high.", "The f shell of La is empty in the free atom, so its count is mixed in from other states, and its weight in the filled states depends much on the projection.", "These states are calculated without spin–orbit coupling, which would split Ir 5d, and could mix or swap the make-up of the band edges.", "The remaining notes are on the crystal's structure and ground state.", "The ground state's two gaps alone don't show whether spin–orbit coupling has inverted the bands.", "The magnetic orders were compared without spin–orbit coupling, which is strong on Ir, and can change which is lowest.", "r²SCAN can choose the wrong magnetic order, or give one to a crystal that really has none."], "caution": "The crystal's structure or ground state is in some doubt; see the notes after the results.", "values": {"filled_shells": {"La 5d": {"electrons_per_atom": 1.3, "centre_eV": -3.92, "lower_mark_eV": -6.4, "upper_mark_eV": -1.8}, "La 4f": {"electrons_per_atom": 0.3, "centre_eV": -2.88, "lower_mark_eV": -5.3, "upper_mark_eV": -1.1}, "Ir 5d": {"electrons_per_atom": 6.3, "centre_eV": -4.63, "lower_mark_eV": -6.6, "upper_mark_eV": -0.6}, "O 2p": {"electrons_per_atom": 5.0, "centre_eV": -3.48, "lower_mark_eV": -6.1, "upper_mark_eV": -1.8}}, "shares_within_0.3_eV_of_the_valence_band_top_percent": {"Ir 5d": 53, "O 2p": 40, "Sr 4d": 3, "La 5d": 1, "La 4f": 1, "the rest": 2}, "shares_within_0.3_eV_of_the_conduction_band_bottom_percent": {"Ir 5d": 56, "O 2p": 35, "Sr 4d": 3, "La 5d": 2, "La 4f": 1, "the rest": 3}, "shares_of_the_highest_filled_state_percent": {"Ir 5d": 52, "O 2p": 44, "Sr 4d": 2, "La 5d": 1, "the rest": 2}, "shares_of_the_lowest_empty_state_percent": {"Ir 5d": 58, "O 2p": 30, "Sr 4d": 5, "La 5d": 2, "La 4f": 1, "the rest": 3}}, "structure": {"cell": {"a": 10.065, "b": 5.94, "c": 6.009, "beta": 124.29}, "sites": [["Sr", "4i", 0.2428, 0, 0.7204], ["La", "2a", 0, 0, 0], ["Ir", "2d", 0, 0.5, 0.5], ["O", "4i", 0.2826, 0, 0.1847], ["O", "8j", 0.0573, 0.265, 0.3303]], "relaxed_in": "r²SCAN", "starting_structure": "a guess, made by putting other elements into a structure that a learned potential had relaxed, and scaling its cell"}, "ground_state": {"method": "r²SCAN", "program": "our DFT code", "energy_above_hull_meV_per_atom": 41, "magnetic_order": "antiferromagnetic"}, "notes_on_the_results": {"notes": ["The remaining notes are on the crystal's structure and ground state.", "Another structure of this formula, one built by analogy with a form of Sr₂CeIrO₆, in space group P2_1/c, lies 7 meV per atom below the crystal.", "Without a U, the gap in r²SCAN of a compound with moments on an open d shell can be several times too narrow.", "By the formula's charges, its Ir has four 5d electrons, and in an octahedron spin–orbit coupling usually leaves such an ion with no moment (J = 0). So the real crystal may well have no moments on Ir, and no order of them. In our tests K₂OsBr₆ and Ba₂YIrO₆ kept their moments even with the coupling, though both are really non-magnetic (Warzanowski et al., doi:10.1103/PhysRevB.108.125120, 2023; and Hammerath et al., arXiv:1707.06027, 2017)."]}, "run_times": {"this_property": ["Our DFT code, r²SCAN single point with density of states, 2 runs (20 atoms, 100 k-points, 630-point k-mesh for the density of states, spin-polarised): 60 to 72 s each on 16 vCPUs (AMD EPYC).", "Of these, the runs added for the analysis of the shells (methods run: r²SCAN) used 19 vCPU-minutes.", "Of these, the runs added for the analysis of the band edges (methods run: r²SCAN) used 16 vCPU-minutes.", "A calculation may also rest on runs that weren't added for it."]}}